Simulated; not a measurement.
{"formula": "CoV2S6", "space_group": "C2/m", "property": "band gap", "method": {"name": "HSE06, without phonons or spin–orbit coupling", "program": "dft", "known_error": "In our tests HSE06 left no gap in two magnets that are measured to have one of about 1 eV or more."}, "notes": ["The calculation keeps the crystal's symmetry, so it could miss a gap that needs orbitals or charges to order, or atoms to pair.", "The remaining notes are on the crystal's structure and ground state.", "Without a U, r²SCAN+rVV10 can turn an insulating sulfide or selenide with moments into a metal, as r²SCAN did GaV₄S₈ in our tests, though most such metals had no gap in HSE06 either.", "r²SCAN+rVV10 can give a metal moments that are too large, or that the real one lacks, and can choose the wrong order."], "caution": "The crystal's structure or ground state is in some doubt; see the notes after the results.", "structure": {"cell": {"a": 11.784, "b": 3.083, "c": 9.565, "beta": 117.33}, "sites": [["Co", "2a", 0, 0, 0], ["V", "4i", 0.3231, 0, 0.7098], ["S", "4i", 0.0073, 0, 0.2326], ["S", "4i", 0.2077, 0, 0.1244], ["S", "4i", 0.3344, 0, 0.4588]], "relaxed_in": "r²SCAN+rVV10", "starting_structure": "a calculated one from the Alexandria database"}, "values": {"band_gap_eV": 0.0}, "ground_state": {"method": "r²SCAN+rVV10", "program": "dft", "energy_above_hull_meV_per_atom": 144, "band_gap_eV": 0.0, "magnetic_order": "antiferromagnetic", "kind_of_order_is_decided_in_this_method": false}, "notes_on_the_results": {"notes": ["The remaining notes are on the crystal's structure and ground state.", "The magnetic order is undecided, since the lowest states are too close to rank with confidence."]}, "run_times": {"this_property": ["HSE06 single point with band energies (18 atoms, 60 k-points, bands at 9 k-points, spin-polarised): 66 s on 16 vCPUs (AMD EPYC).", "HSE06 single point with band energies (18 atoms, 60 k-points, bands at 9 k-points, spin-polarised): 57 s on 32 vCPUs (AMD EPYC).", "PBEsol+U single point, 4 runs (18 atoms, 10 k-points, spin-polarised): 8 to 13 s each on 4 vCPUs (AMD EPYC), summing to 40 s.", "PBEsol+U search for the lowest filling of the orbitals (18 atoms, 10 k-points, spin-polarised, light settings): 67 s on 4 vCPUs (AMD EPYC).", "Together these used 55 vCPU-minutes."]}}